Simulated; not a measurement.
{"formula": "NaRuO4", "space_group": "I4_1/a", "property": "effective masses", "method": {"name": "r²SCAN without spin–orbit coupling or phonons, as the bare bands' conductivity masses, averaged over each edge's carriers at 300 K", "program": "The DFT code and BoltzTraP2 26.3.1", "known_error": "Our tests don't cover masses that fail their checks, or that are from a gap under 0.1 eV."}, "notes": ["Carrier masses, by BoltzTraP2 on the DFT code's bands in r²SCAN without spin–orbit coupling, whose gap is 0.08 eV. They are averaged over the carriers in all of a band edge's valleys at 300 K, with one relaxation time. Below, k is in the reciprocal axes of the conventional cell. The figures in these notes are only a guide, and aren't given as values.", "Values are capped at 50 mₑ. A heavier mass is only rough, and the interpolation's noise can make it far too light.", "The remaining notes are on the crystal's structure and ground state.", "r²SCAN can choose the wrong magnetic order, or give one to a crystal that really has none."], "caution": "Some of these results are doubtful; see the notes after them.", "values": {"electron_mass_mₑ": null, "hole_mass_mₑ": null}, "structure": {"origin_choice": 2, "cell": {"a": 5.221, "c": 11.826}, "sites": [["Na", "4a", 0, 0.25, 0.125], ["Ru", "4b", 0, 0.25, 0.625], ["O", "16f", 0.1442, 0.0099, 0.7027]], "relaxed_in": "r²SCAN", "starting_structure": "a calculated one from the Alexandria database"}, "ground_state": {"method": "r²SCAN", "program": "dft", "energy_above_hull_meV_per_atom": 11, "magnetic_order": "antiferromagnetic"}, "notes_on_the_results": {"notes": ["Electrons, whose edge lies at Γ: 2.89 mₑ in the ab plane and 5.80 along c, with a harmonic mean of 3.47. Their density-of-states mass, with all bands and valleys, is 3.55 mₑ. At the edge's own wavevector, the next band of its spin lies 0.58 eV higher. Among the states within 0.1 eV of the edge, that vertical distance falls to about 0.39 eV.", "Holes, whose edge lies at the zone-boundary point k = (0.5, 0.5, 0): 4.94 mₑ in the ab plane and 1100 along c, with a harmonic mean of 7.39. Their density-of-states mass, with all bands and valleys, is 10.5 mₑ. At the edge's own wavevector, the next band of its spin lies 2.48 eV lower. Among the states within 0.1 eV of the edge, that vertical distance falls to about 2.20 eV.", "With a gap under 0.1 eV the masses are unsure, since a slight error in the levels could close it, or change a light mass greatly.", "The remaining notes are on the crystal's structure and ground state.", "Without a U, the gap in r²SCAN of a compound with moments on an open d shell can be several times too narrow.", "The ground state leaves out spin–orbit coupling, which is strong on Ru, and can change or remove the moments, and with them the order and any gap."]}, "run_times": {"this_property": ["r²SCAN single point with band energies, 4 runs (12 atoms, 637 k-points, spin-polarised): from 51 s to 77 s (both of those: bands at 320 k-points) on 16 vCPUs (Intel Xeon), summing to 4.4 min.", "BoltzTraP2, band interpolation and Boltzmann transport (12 atoms, 6 bands, 363 irreducible k-points): 7 s on 4 vCPUs (Intel Xeon).", "Together these used 71 vCPU-minutes."]}}